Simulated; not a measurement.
{"formula": "K2MgRh2O6", "space_group": "R-3", "property": "magnetic ordering temperature, exchange couplings and magnons", "method": {"name": "r²SCAN linear response, with a classical Monte Carlo", "program": "The DFT code and UppASD 6.0.2"}, "notes": ["These values belong to the calculated collinear order, which may well not be the real one, and another order would have others.", "The spins are turned slightly, with all the electrons free to relax, and the energy is mapped on E = −Σ J e·e over pairs of unit vectors, so a positive J favours parallel spins.", "The Curie–Weiss temperature is much rougher than an ordering temperature, and can have the wrong sign where couplings compete.", "A coupling's neighbours are the number of such pairs that an atom of its first site has, on average.", "The remaining notes are on the crystal's structure and ground state.", "Without a U, r²SCAN can turn an insulating oxide or halide with moments into a metal.", "r²SCAN can give a metal moments that are too large, or that the real one lacks, and can choose the wrong order."], "caution": "Some of these results are doubtful; see the notes after them.", "structure": {"cell": {"a": 5.244, "c": 18.683}, "sites": [["K", "6c", 0, 0, 0.1657], ["Mg", "3a", 0, 0, 0], ["Rh", "6c", 0, 0, 0.3353], ["O", "18f", 0.0047, 0.3469, 0.9441]], "relaxed_in": "r²SCAN", "starting_structure": "a calculated one, made by putting other elements into a structure from the Materials Project or the Crystallography Open Database and relaxing it with the learned potential PET-OMat"}, "values": {"curie_temperature_K": 195, "mean_field_temperature_K": 413, "curie_weiss_temperature_K": 413, "model_keeps_the_order": true, "magnon_bandwidth_meV": 414, "spin_wave_stiffness_meV_Å2": 138, "exchange_stiffness_pJ_per_m": 0.75, "mean_spins_with_what_they_induce_μB": {"Rh": 1.0}, "chief_couplings": [{"pair": "Rh–Rh", "distance_Å": 3.03, "neighbours": 3, "J_meV": 27.6}, {"pair": "Rh–Rh", "distance_Å": 5.24, "neighbours": 6, "J_meV": 1.4}, {"pair": "Rh–Rh", "distance_Å": 6.06, "neighbours": 3, "J_meV": 7.6}, {"pair": "Rh–Rh", "distance_Å": 8.09, "neighbours": 3, "J_meV": 0.06}, {"pair": "Rh–Rh", "distance_Å": 8.09, "neighbours": 3, "J_meV": 0.01}, {"pair": "Rh–Rh", "distance_Å": 9.08, "neighbours": 6, "J_meV": -0.8}]}, "ground_state": {"method": "r²SCAN", "program": "dft", "energy_above_hull_meV_per_atom": 48, "magnetic_order": "ferromagnetic", "kind_of_order_is_decided_in_this_method": false}, "notes_on_the_results": {"notes": ["An oxide or a halide without a gap is often a false metal, whose couplings can be far from the real crystal's.", "In this calculation it is a metal. The moment on O (0.11 μB) counts as induced, and not as a spin. Induced moments are by Hirshfeld's partitioning.", "All of one atom's couplings add up to: Rh +107 meV. The model fades them out between 12 and 24 Å, and each sum is of the faded ones, though the chief couplings are given whole.", "In the model this order is stable against every small turn, so no spiral, canting or other order lies lower.", "In one direction its order has next to no stiffness, since its layers or chains are hardly coupled or since couplings cancel, and a lone layer or chain of such spins never quite orders. So the Monte Carlo's figure is only an estimate: the temperature at which the order spreads across the finite sample that was simulated, or across one of its layers. Whether and where the real crystal orders would depend on its anisotropy and on quantum fluctuations, which are left out.", "The magnons are from linear spin-wave theory without anisotropy. Their stiffness is the geometric mean of three principal values that run from 6.1 to 660 meV Å². The higher magnons would be broadened by the electrons' spin flips. The model holds these small moments at a fixed size, so its magnons may be far off.", "The response is on a k-mesh of 675 points, with a smearing of 0.1 eV.", "Moments this small change their size as they turn, which the model leaves out, so the temperatures may be wrong by a factor of two or more.", "A metal's distant couplings converge slowly. In our test on 142 metals of up to 16 atoms, by the force theorem, a k-mesh 1.5 times as fine, with the couplings faded out by 36 Å, changed the mean-field temperature by a median 1%. It changed those stiffnesses and magnon speeds that we would give as values by a median 3%, and one in ten by over 14%, and it reversed the order's stability against small turns in 9 of the metals.", "The remaining notes are on the crystal's structure and ground state.", "The magnetic order is undecided, since the lowest states are too close to rank with confidence.", "The Rh ions lie on a symmetry axis and, by a rough count from the net moment, may have their d level partly filled. Uniform strains that split it led to no clearly lower state, but no run started from a Jahn–Teller distortion that alternates from ion to ion. So r²SCAN could have missed a gap that needs such a distortion, or an order of the orbitals or charges.", "The ground state leaves out spin–orbit coupling, which is strong on Rh, and can change or remove the moments, and with them the order and any gap."]}, "run_times": {"this_property": ["r²SCAN single point (11 atoms, 100 k-points, spin-polarised, light settings): 10 s on 4 vCPUs (Intel Xeon).", "r²SCAN single point with exchange couplings (11 atoms, 675 k-points, spin-polarised): 5.8 min on 8 vCPUs (Intel Xeon).", "UppASD, classical Heisenberg Monte Carlo temperature scan with the model's ground state and spin waves (2 spins and 763 couplings per cell, supercells of some thousands of spins): 8.8 min on 2 vCPUs (Intel Xeon).", "Together these used 64 vCPU-minutes."]}}